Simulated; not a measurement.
{"formula": "Nd4MnOSe6", "space_group": "P6_3mc", "property": "Bader charges", "method": {"name": "r²SCAN, with Bader's analysis of the density", "program": "our DFT code", "known_error": "In our tests on ten compounds of lanthanides with 4f in the core, our DFT code's charge on the lanthanide was 0.03 to 0.08 e higher than VASP's, and no other element's differed by more."}, "notes": ["A Bader charge is not an oxidation state: in a salt it's usually smaller, and in an alloy it also counts how the atoms share the space.", "Our own script averages the atoms' charges, and gives any maximum of the density on a bond between two like atoms of a non-metal or metalloid to those atoms.", "The remaining notes are on the crystal's structure and ground state.", "Nd is calculated as trivalent, with its 4f electrons held in the core, so their moment and levels are left out. Its PAW file is pslibrary's, regenerated with an added f projector that was set by agreement with VASP.", "r²SCAN can choose the wrong magnetic order, or give one to a crystal that really has none."], "caution": "The crystal's structure or ground state is in some doubt; see the notes after the results.", "structure": {"cell": {"a": 9.671, "c": 7.012}, "sites": [["Nd", "2b", "1/3", "2/3", 0], ["Nd", "6c", 0.2008, 0.7992, 0.454], ["Mn", "2a", 0, 0, 0.2851], ["O", "2b", "1/3", "2/3", 0.3355], ["Se", "6c", 0.1266, 0.8734, 0.0587], ["Se", "6c", 0.4689, 0.5311, 0.7381]], "relaxed_in": "r²SCAN", "starting_structure": "a measured one from the Crystallography Open Database"}, "values": {"mean_charges_e": {"Nd": 1.94, "Mn": 1.12, "O": -1.41, "Se": -1.25}, "mean_basin_volumes_Å3": {"Nd": 19.0, "Mn": 12.8, "O": 13.7, "Se": 30.2}}, "ground_state": {"method": "r²SCAN", "program": "our DFT code", "energy_above_hull_meV_per_atom": 18, "magnetic_order_without_4f_moments": "antiferromagnetic"}, "notes_on_the_results": {"notes": ["The remaining notes are on the crystal's structure and ground state.", "Without a U, the gap in r²SCAN of a compound with moments on an open d shell can be several times too narrow."]}, "run_times": {"this_property": ["Our DFT code, r²SCAN single point with Bader charges (24 atoms, 96 k-points, spin-polarised): 78 s on 16 vCPUs (AMD EPYC)."]}}